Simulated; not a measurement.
{"formula": "CaMnFeF6", "space_group": "P4_2nm", "property": "orbital make-up of the electronic states", "method": {"name": "r²SCAN+U (U = 1.7 eV on Mn and 2.5 eV on Fe), with Löwdin's projections of the states", "program": "our DFT code", "known_error": "In our tests on eleven compounds of Cr to Ni, VASP's U, which acts on other orbitals than our DFT code's, gave the d states 1 to 9 points more of the valence edge, in one made the lowest empty state another band's, and moved the d states' centre up by up to 0.4 eV and the anion's p down by up to 0.6 in the five where those were compared, while another choice of orbitals often changes a share by 10 to 60% of itself."}, "notes": ["Our DFT code projects the states on free atoms' orbitals, made orthogonal by Löwdin's method, and our own script averages over energy, so counts and shares are approximate.", "A shell's centre is the mean energy of the middle 80% of its filled states, over all its element's atoms, and its marks are the means around their 10% and 90% points. Its count includes its share of the bonds, so a formally empty shell has one too.", "What a shell has below the lowest energy that is counted, as in the 2s bands of N, O and F, is left out, so its count can be short.", "Energies are from the valence-band top, and states are counted down to −12 eV. A shell may have gaps between its marks, so its centre is a mean and needn't be a level. Weight in a distant band can pull a mark far out, and the centre too.", "The U lowers the filled states of the shell that it acts on and raises the empty ones, so these figures depend on its size.", "The shares of the highest filled and the lowest empty state are means over any states that are degenerate with them. Those within 0.3 eV can differ, since a flatter band nearby can outweigh that state.", "The empty d shell of Ca is projected on for the shares, and not for the counts.", "The d shell of Ca is wide enough to take in part of the neighbours' states, so its weight in the filled states can be too high.", "The remaining notes are on the crystal's structure and ground state.", "In our tests on five chlorides and bromides, the gap in r²SCAN with a U was up to 1.5 eV too narrow. We have tested no fluoride, whose gap may be several eV too narrow.", "r²SCAN+U can choose the wrong magnetic order, or give one to a crystal that really has none."], "caution": "Some of these results are doubtful; see the notes after them.", "structure": {"cell": {"a": 4.931, "c": 10.138}, "sites": [["Ca", "2a", 0, 0, 0], ["Mn", "2a", 0, 0, 0.3331], ["Fe", "2a", 0, 0, 0.6672], ["F", "4c", 0.1837, 0.1837, 0.5013], ["F", "4c", 0.1999, 0.1999, 0.8256], ["F", "4c", 0.2082, 0.2082, 0.1736]], "relaxed_in": "r²SCAN+U (U = 1.7 eV on Mn and 2.5 eV on Fe)", "starting_structure": "a calculated one from the Alexandria database"}, "values": {"filled_shells": {"Mn 3d": {"electrons_per_atom": 5.1, "centre_eV": -2.68, "lower_mark_eV": -6.0, "upper_mark_eV": -1.2}, "Fe 3d": {"electrons_per_atom": 6.1, "centre_eV": -3.36, "lower_mark_eV": -6.4, "upper_mark_eV": -0.4}, "F 2p": {"electrons_per_atom": 5.8, "centre_eV": -5.2, "lower_mark_eV": -6.5, "upper_mark_eV": -3.8}}, "shares_within_0.3_eV_of_the_valence_band_top_percent": {"Fe 3d": 90, "F 2p": 6, "Mn 3d": 2, "the rest": 1}, "shares_within_0.3_eV_of_the_conduction_band_bottom_percent": {"Fe 3d": 7, "F 2p": 2, "Mn 3d": 1, "the rest": 89}, "shares_of_the_highest_filled_state_percent": {"Fe 3d": 85, "F 2p": 8, "Mn 3d": 6, "the rest": 1}, "shares_of_the_lowest_empty_state_percent": {"Fe 3d": 2, "F 2p": 1, "the rest": 96}, "other_spins_edge_below_the_valence_band_top_eV": 2.05, "other_spins_edge_above_the_conduction_band_bottom_eV": 0.15, "top_and_bottom_have_opposite_spins": false}, "ground_state": {"method": "r²SCAN+U", "program": "our DFT code", "energy_above_hull_meV_per_atom": 36, "magnetic_order": "ferrimagnetic"}, "notes_on_the_results": {"notes": ["The rest of the states lies in shells that aren't named, such as most elements' outer s, or in no orbital, as between the atoms. At the conduction-band bottom it is so large that the named shells are a poor description. Most metals' empty p shells aren't projected on, so their neighbours' counts and shares take in part of that weight.", "The remaining notes are on the crystal's structure and ground state.", "The electrons with a U may settle in several states, and this is the lowest that a search found in this cell."]}, "run_times": {"this_property": ["Our DFT code, r²SCAN+U single point with density of states, 2 runs (18 atoms, 75 k-points, 726-point k-mesh for the density of states, spin-polarised): 62 to 68 s each on 16 vCPUs (AMD EPYC).", "Of these, the runs added for the analysis of the shells (methods run: r²SCAN+U) used 17 vCPU-minutes.", "Of these, the runs added for the analysis of the band edges (methods run: r²SCAN+U) used 18 vCPU-minutes.", "A calculation may also rest on runs that weren't added for it."]}}